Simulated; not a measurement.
{"material": "amorphous SiO₂/largely crystalline HfO₂ with an oxide layer of 50% Dy and 50% La, at 3.6×10¹⁴ cations/cm²", "family": "thinner and thicker dipole layers between amorphous silica and largely crystalline hafnia", "design": {"dopant": "La", "codopant": "Dy", "share": 50, "cations": 4}, "added_cations_1e14_per_cm2": {"Dy": 1.81, "La": 1.81}, "method": "Learned potentials made this structure. NEP89 quenched the two films, and PET-MAD relaxed them, and then, with every mass set to 25 u, melted the middle of the stack at 5000 K, held it at 3200 K for 4.5 ps, cooled it to 1400 K in 9 ps and then to 100 K, and relaxed it. r²SCAN in our DFT code at 500 eV (PAW, Γ point, dipole correction) then relaxed it for up to 12 steps, towards 0.12 eV/Å. Atoms tagged 0 stayed where the potentials put them, and those tagged 2 moved as one body. The undoped stacks' and crystalline oxides' values were calculated beforehand in our DFT code, with the same PAW files. A threshold shift is the vacuum step of a blank, which is the same stack with a layer of HfO₂, less this stack's. The learned potential is poor for open 4f shells, so it melted Y in place of Dy, and only the DFT relaxation tells the two apart. There Dy is trivalent, with its 4f electrons held in the core, so their levels are left out of the gap. The blank's layer has as many cations as this one. What HSE06 adds to the blank is taken from a blank with eight. No cell was tested for whether bonds still join the silica to the hafnia.", "check_against_measurements": "At this dose the method failed its check. With La, Al and Y, mean shifts from the blank were 0.165 V off, where predicting no shift gives 0.166, though the three came out in the measured order. From the stack with no layer, which wasn't the check's zero, they were 0.05 V off. The measured values were interpolated or scaled from other doses, and the other elements and quantities are unchecked at this one. Measured with Dy alone, in other stacks: about −0.25 V from a 1 nm cap, of which an unknown share reached the interface (Van Elshocht et al., Journal of Vacuum Science and Technology B 27, 209, 2009). Measured with La alone, in other stacks: −55 mV for each 10¹⁴/cm² (Suarez-Segovia et al., IEEE Electron Device Letters), and −0.35 V from a cap of unknown dose (Sato et al., VLSI Symposium 2008).", "limits": "There is no silicon channel, gate metal or fixed charge, and the layer was put at the interface by hand. The potentials have no explicit long-range electrostatics. PET-MAD's energies favour large dipoles more than r²SCAN's do, so it probably exaggerates differences between layers. The slab's free faces can set its gap. The melt's height is fixed by an assumed volume for each oxide, which the added thickness mostly repeats.", "note": "This is one small glass. Its step scatters from glass to glass by 0.6 to 1.2 V, depending on the layer, so only the mean of many is a prediction. A state's shares are as our DFT code divides it among the atoms, and another division would give other shares.", "caution": "Some of these results are doubtful; see the notes after them.", "zero_of_the_shifts": "The blank only adds HfO₂ to HfO₂, which should shift nothing, yet its vacuum step lies 0.21 ± 0.05 V from that of the stack with no layer, for an unknown cause. So the zero of these shifts is unsure by about that much, and those from the blank were mostly more negative than the measured ones.", "threshold_shift_of_all_cells_V": {"mean": -0.312, "standard_error": 0.072, "cells": 128, "mean_from_the_stack_with_no_layer": -0.099}, "r2SCAN": {"vacuum_step_hafnia_less_silica_eV": -0.352, "slab_gap_eV": 3.979, "highest_filled_state_shares": {"O": 0.94, "Si": 0.01, "Hf": 0.03, "Dy": 0.0, "La": 0.02}, "lowest_empty_state_shares": {"O": 0.64, "Si": 0.26, "Hf": 0.02, "Dy": 0.03, "La": 0.05}, "threshold_shift_V": -1.095, "largest_force_left_eV_per_angstrom": 0.138, "dopants": {"Dy": {"effective_coordination_number": 5.16, "oxygen_bond_angstrom": 2.244, "share_of_its_oxygens_on_Si": 0.22, "share_of_its_oxygens_on_Hf": 0.78}, "La": {"effective_coordination_number": 5.63, "oxygen_bond_angstrom": 2.438, "share_of_its_oxygens_on_Si": 0.33, "share_of_its_oxygens_on_Hf": 0.67}}, "Si_O_Si_bridges": 45, "oxygens_on_one_Si": 6, "O_O_bonds": 0}, "structure_from_the_learned_potentials": {"cell_angstrom": [10.5, 10.5, 28.0], "elements": "O Si O O O O Si O O O Si O O Si O O Si Si Si O O Si O O O Si Si O Si O O O Si O O Si Si O O Si O Si O Si O O O O Si Si O O Si O O Si O O Si O O O O O O O Si O O O Si O O O Hf O O O O O Hf O O Hf O O Hf O O O Hf O O O Hf O O O Hf O Hf O O O O O O O O O O O Hf O O Hf Hf Hf O O Hf O O Hf Hf Hf Hf Hf Hf Hf O O O Hf Hf Hf O O O O O O Hf O Dy O Dy O La La O O O O", "tags": "0100100010110011011101001011001101001001100010000001001000010111011011111122122211121122122121122121112221121222221121222221212221111111211112121111111111", "positions_angstrom": [[7.891, 5.193, 6.384], [9.335, 1.695, 10.425], [6.822, 0.282, 8.114], [1.609, 0.13, 8.065], [1.73, 1.667, 10.348], [0.536, 1.276, 5.943], [8.693, 3.921, 7.048], [8.406, 7.182, 8.085], [4.862, 5.85, 17.284], [0.491, 7.145, 7.978], [9.017, 4.583, 10.158], [7.802, 1.765, 9.922], [2.058, 3.404, 5.434], [9.74, 7.282, 9.024], [9.799, 6.014, 10.115], [6.838, 8.724, 10.006], [4.563, 2.6, 8.323], [4.656, 6.311, 15.667], [3.736, 3.921, 10.885], [7.526, 4.764, 10.759], [5.439, 8.671, 7.817], [9.484, 9.253, 11.567], [3.94, 5.146, 5.296], [1.858, 6.798, 5.705], [6.064, 5.867, 15.099], [4.308, 0.776, 5.994], [6.147, 5.545, 10.927], [10.306, 8.633, 12.763], [6.03, 9.64, 8.968], [7.02, 7.79, 5.911], [6.496, 6.81, 11.878], [3.045, 10.456, 11.659], [7.302, 1.797, 8.38], [9.69, 8.576, 10.051], [4.41, 7.724, 5.55], [0.564, 7.515, 6.381], [6.583, 8.391, 11.572], [9.622, 7.086, 5.754], [4.414, 2.258, 5.245], [2.306, 1.447, 11.836], [9.53, 0.403, 11.388], [1.221, 1.483, 8.867], [6.127, 2.892, 8.42], [3.434, 6.524, 6.031], [6.633, 3.346, 15.615], [3.928, 3.719, 7.368], [5.436, 10.142, 5.637], [4.317, 1.161, 7.586], [8.194, 6.815, 6.505], [3.628, 3.622, 5.779], [8.135, 2.38, 7.096], [3.364, 5.375, 15.252], [0.884, 2.815, 6.363], [3.536, 6.479, 7.641], [10.113, 1.406, 9.04], [1.424, 10.497, 6.443], [8.848, 4.271, 8.609], [2.868, 0.084, 5.706], [5.616, 8.594, 6.2], [9.668, 3.258, 10.905], [0.703, 9.109, 6.124], [3.54, 7.954, 10.119], [3.107, 2.935, 12.063], [4.797, 10.268, 9.807], [10.112, 3.799, 6.275], [3.997, 2.772, 9.792], [3.838, 6.498, 9.285], [1.507, 2.741, 7.88], [5.42, 6.112, 9.571], [7.911, 8.999, 12.248], [3.994, 9.378, 10.899], [3.08, 5.246, 10.126], [5.129, 8.991, 12.058], [2.354, 9.353, 14.46], [10.105, 0.626, 21.225], [8.358, 10.01, 20.938], [10.147, 1.175, 19.018], [6.606, 9.688, 22.75], [8.356, 7.286, 20.746], [8.353, 2.036, 20.739], [10.171, 5.314, 17.058], [6.427, 8.595, 18.382], [10.135, 8.803, 18.972], [4.854, 8.54, 22.327], [10.07, 6.191, 18.918], [5.014, 0.512, 16.942], [1.354, 8.542, 22.331], [1.354, 4.763, 20.941], [4.114, 3.162, 16.829], [4.854, 10.01, 20.936], [8.354, 3.287, 22.325], [6.591, 0.857, 19.056], [8.355, 4.761, 20.939], [10.111, 10.118, 15.22], [8.321, 7.493, 18.607], [3.106, 1.995, 22.694], [3.109, 7.246, 22.703], [10.302, 6.374, 15.3], [6.605, 5.875, 21.23], [3.113, 3.33, 19.059], [10.161, 10.145, 17.348], [3.079, 0.84, 19.073], [4.852, 4.762, 20.939], [6.601, 7.247, 22.698], [6.604, 1.995, 22.693], [3.127, 6.047, 19.171], [1.604, 6.255, 17.198], [4.851, 7.287, 20.743], [8.552, 8.843, 17.01], [4.852, 2.036, 20.739], [10.101, 1.994, 22.698], [1.354, 10.011, 20.938], [3.104, 0.626, 21.224], [1.351, 7.289, 20.748], [3.253, 8.553, 18.646], [8.168, 2.236, 18.632], [8.356, 8.539, 22.329], [2.964, 4.682, 17.615], [3.103, 9.688, 22.751], [1.351, 2.038, 20.741], [4.853, 3.287, 22.325], [10.106, 9.686, 22.754], [10.102, 7.244, 22.707], [1.442, 7.729, 18.655], [10.104, 5.877, 21.233], [1.526, 2.047, 18.584], [1.353, 3.289, 22.327], [6.606, 0.624, 21.223], [3.103, 5.877, 21.231], [6.838, 10.15, 17.144], [1.1, 8.731, 16.909], [1.22, 1.02, 16.82], [8.4, 0.933, 17.146], [6.856, 4.695, 16.986], [4.819, 7.391, 18.733], [4.73, 1.974, 18.453], [6.604, 4.435, 22.752], [6.698, 6.166, 19.136], [8.252, 6.246, 16.967], [6.392, 3.322, 18.462], [4.111, 7.814, 15.714], [10.104, 4.434, 22.755], [1.408, 0.508, 14.775], [3.102, 4.435, 22.754], [4.454, 9.92, 15.028], [3.422, 1.292, 14.611], [1.752, 7.419, 15.29], [8.779, 3.82, 17.52], [4.675, 3.245, 14.605], [8.74, 8.276, 14.673], [6.619, 9.564, 15.23], [5.079, 4.511, 11.636], [1.091, 3.772, 17.453], [1.204, 1.362, 12.974]]}, "structure_after_r2SCAN": {"cell_angstrom": [10.5, 10.5, 28.0], "elements": "O Si O O O O Si O O O Si O O Si O O Si Si Si O O Si O O O Si Si O Si O O O Si O O Si Si O O Si O Si O Si O O O O Si Si O O Si O O Si O O Si O O O O O O O Si O O O Si O O O Hf O O O O O Hf O O Hf O O Hf O O O Hf O O O Hf O O O Hf O Hf O O O O O O O O O O O Hf O O Hf Hf Hf O O Hf O O Hf Hf Hf Hf Hf Hf Hf O O O Hf Hf Hf O O O O O O Hf O Dy O Dy O La La O O O O", "tags": "0100100010110011011101001011001101001001100010000001001000010111011011111122122211121122122121122121112221121222221121222221212221111111211112121111111111", "positions_angstrom": [[7.891, 5.193, 6.384], [9.344, 1.698, 10.422], [6.822, 0.282, 8.114], [1.609, 0.13, 8.065], [1.73, 1.713, 10.336], [0.536, 1.276, 5.943], [8.693, 3.921, 7.048], [8.406, 7.182, 8.085], [5.386, 5.683, 16.899], [0.491, 7.145, 7.978], [9.036, 4.589, 10.156], [7.807, 1.776, 9.92], [2.058, 3.404, 5.434], [9.74, 7.282, 9.024], [9.812, 6.024, 10.113], [6.84, 8.714, 9.987], [4.563, 2.6, 8.323], [5.307, 6.44, 15.377], [3.736, 3.962, 10.858], [7.55, 4.79, 10.755], [5.439, 8.671, 7.817], [9.553, 9.244, 11.498], [3.94, 5.146, 5.296], [1.858, 6.798, 5.705], [6.821, 6.452, 14.908], [4.308, 0.776, 5.994], [6.162, 5.559, 10.883], [10.459, 8.535, 12.562], [6.03, 9.64, 8.968], [7.02, 7.79, 5.911], [6.437, 6.831, 11.837], [3.051, 10.484, 11.569], [7.302, 1.797, 8.38], [9.694, 8.622, 9.953], [4.41, 7.724, 5.55], [0.564, 7.515, 6.381], [6.638, 8.403, 11.561], [9.622, 7.086, 5.754], [4.414, 2.258, 5.245], [2.361, 1.488, 11.807], [9.549, 0.401, 11.367], [1.221, 1.483, 8.867], [6.127, 2.892, 8.42], [3.434, 6.524, 6.031], [6.934, 3.675, 15.206], [3.928, 3.719, 7.368], [5.436, 10.142, 5.637], [4.317, 1.161, 7.586], [8.194, 6.815, 6.505], [3.628, 3.622, 5.779], [8.135, 2.38, 7.096], [4.108, 5.594, 14.639], [0.884, 2.815, 6.363], [3.536, 6.479, 7.641], [10.112, 1.414, 9.026], [1.424, 10.497, 6.443], [8.848, 4.271, 8.609], [2.868, 0.084, 5.706], [5.616, 8.594, 6.2], [9.678, 3.262, 10.897], [0.703, 9.109, 6.124], [3.624, 7.963, 10.136], [3.094, 3.008, 12.03], [4.828, 10.295, 9.807], [10.112, 3.799, 6.275], [4.005, 2.793, 9.787], [3.866, 6.517, 9.275], [1.507, 2.741, 7.88], [5.44, 6.082, 9.511], [8.014, 8.93, 12.184], [4.041, 9.404, 10.91], [3.087, 5.287, 10.116], [5.218, 9.086, 12.07], [2.874, 9.157, 14.124], [10.648, 0.526, 20.883], [8.9, 9.91, 20.596], [10.67, 1.072, 18.679], [7.148, 9.588, 22.408], [8.899, 7.187, 20.404], [8.895, 1.937, 20.397], [10.734, 5.179, 16.741], [6.938, 8.513, 18.127], [10.646, 8.687, 18.664], [5.397, 8.441, 21.986], [10.631, 6.074, 18.607], [5.535, 0.49, 16.596], [1.896, 8.442, 21.989], [1.896, 4.664, 20.599], [4.495, 3.028, 16.498], [5.397, 9.911, 20.594], [8.896, 3.188, 21.983], [7.114, 0.778, 18.72], [8.898, 4.662, 20.597], [10.578, 9.912, 14.972], [8.853, 7.404, 18.307], [3.648, 1.895, 22.353], [3.652, 7.147, 22.361], [10.88, 6.17, 14.978], [7.147, 5.776, 20.888], [3.651, 3.245, 18.812], [10.651, 10.014, 17.043], [3.619, 0.751, 18.724], [5.395, 4.663, 20.598], [7.144, 7.148, 22.356], [7.146, 1.896, 22.351], [3.7, 5.973, 18.839], [2.172, 6.113, 16.875], [5.393, 7.188, 20.401], [9.013, 8.76, 16.749], [5.395, 1.937, 20.397], [10.643, 1.894, 22.356], [1.896, 9.912, 20.596], [3.646, 0.526, 20.882], [1.894, 7.19, 20.407], [3.728, 8.492, 18.471], [8.697, 2.138, 18.289], [8.898, 8.44, 21.987], [3.497, 4.562, 17.384], [3.646, 9.588, 22.409], [1.893, 1.939, 20.399], [5.396, 3.188, 21.983], [10.649, 9.587, 22.412], [10.644, 7.145, 22.365], [1.955, 7.616, 18.334], [10.646, 5.778, 20.891], [2.053, 1.924, 18.26], [1.895, 3.19, 21.985], [7.149, 0.525, 20.881], [3.646, 5.778, 20.89], [7.327, 10.061, 16.853], [1.625, 8.603, 16.602], [1.729, 0.876, 16.51], [8.895, 0.847, 16.804], [7.403, 4.726, 16.759], [5.285, 7.354, 18.346], [5.256, 1.889, 18.134], [7.146, 4.336, 22.411], [7.244, 6.032, 18.738], [8.879, 6.196, 16.648], [6.917, 3.218, 18.07], [4.645, 7.858, 15.837], [10.646, 4.335, 22.413], [1.824, 0.265, 14.545], [3.645, 4.336, 22.413], [4.93, 9.844, 14.756], [3.837, 1.172, 14.193], [2.303, 7.248, 14.971], [9.292, 3.731, 17.184], [4.981, 3.196, 14.269], [9.009, 7.921, 14.521], [7.087, 9.475, 14.957], [5.109, 4.508, 11.585], [1.623, 3.645, 17.181], [1.29, 1.368, 12.961]]}, "notes_on_the_results": {"known_limit": "Where our DFT code holds a lanthanide's 4f shell in the core, it uses pslibrary's PAW files with an added f projector. That projector was set by agreement with VASP, so a repeat in VASP isn't wholly independent. "}, "run_times": ["melt and quench of 2 cells with the learned potential PET-MAD, 64 runs (154 atoms): 1,974 to 5,751 s each on 4 vCPUs (AMD EPYC, Intel Xeon).", "r²SCAN relaxation in our DFT code, 128 runs (154 atoms): 101 to 719 s each on 16 vCPUs (AMD EPYC, Intel Xeon).", "HSE06 single point in our DFT code, 4 runs (154 atoms): 476 to 935 s each on 16 vCPUs (AMD EPYC, Intel Xeon)."]}